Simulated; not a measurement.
{"formula": "Ba2Ag5Ge3", "space_group": "P-4m2", "property": "optical response and colour of a metal", "method": {"name": "r²SCAN", "program": "dft", "known_error": "In our tests on 21 metals, its reflectance near 633 nm missed the measured one by 4 percentage points in the median, but by 19 to 28 in copper, TiN and AuAl₂, and in an earlier test by 38 in VN."}, "notes": ["The spectrum is that of independent particles, without local fields or spin–orbit coupling. The free electrons' damping isn't calculated, but taken as 0.1 eV. The transitions between bands are smeared by 0.1 eV, and their lifetimes, which would smooth peaks and dips, are left out.", "A reflectance is a flat surface's at normal incidence, and the colour is that of its mirror reflection in daylight. They and ε are means over polarisations. The film is free-standing and has that mean ε, and the sunlight is AM1.5G. The sphere is far smaller than the wavelength, and a value for a range is a mean over photon energy. The dip is the lowest clear local minimum from 390 to 750 nm, and its place is only rough.", "r²SCAN puts the filled d bands of Ag too high, so any transitions from them begin too low, in a true metal by some tenths of an eV.", "The lowest plasmon is taken as the first energy at which ε₁ rises through zero with an ε₂ under 2, or under 5 if that zero is sharp. The strongest peak of energy loss can lie far higher. Over 8 eV ε₁ often grazes zero, so the plasmon can be many eV wide, and another zero could have counted. Its energy hasn't been tested against measurement."], "values": {"unscreened_plasma_energy_of_free_electrons_eV": 3.57, "least_unscreened_plasma_energy_over_polarisations_eV": 1.64, "polarisation_of_plasmon_and_onset": "across c", "lowest_plasmon_eV": 9.84, "interband_onset_eV": null, "reflectance_percent": {"450 nm": 53, "550 nm": 58, "633 nm": 57, "650 nm": 56}, "permittivity_at_633_nm": {"ε1": -2.1, "ε2": 23}, "dip_in_reflectance": {"wavelength_nm": 700, "reflectance_percent": 53}, "interband_ε2": {"0.5 eV": 39, "0.75 eV": 42, "1 eV": 33, "1.25 eV": 25, "1.5 eV": 21, "2 eV": 22, "3 eV": 9.9, "5 eV": 5.2}, "plasmonic_quality_−ε1/ε2_at_633_nm": 0.09, "colour_CIELAB": {"L*": 81, "a*": -2, "b*": 4, "C*": 5}, "sunlight_absorbed_by_an_opaque_piece_percent": 41, "daylight_through_a_10_nm_film_percent": 25, "width_of_hyperbolic_range_eV": 0.0, "absorption_of_a_small_sphere_in_water_um2_per_um3": {"400 to 700 nm": 20, "700 to 1350 nm": 6.1}, "mean_interband_ε2_from_800_to_2500_nm": 32}, "structure": {"cell": {"a": 4.742, "c": 10.673}, "sites": [["Ba", "2g", 0, 0.5, 0.2582], ["Ag", "1a", 0, 0, 0], ["Ag", "1b", 0.5, 0.5, 0], ["Ag", "1c", 0.5, 0.5, 0.5], ["Ag", "2g", 0, 0.5, 0.8657], ["Ge", "1d", 0, 0, 0.5], ["Ge", "2g", 0, 0.5, 0.6223]], "relaxed_in": "r²SCAN", "starting_structure": "a calculated one from the Alexandria database"}, "ground_state": {"method": "r²SCAN", "program": "dft", "energy_above_hull_meV_per_atom": 126, "magnetic_order": "none"}, "notes_on_the_results": {"notes": ["The free electrons' plasma energy is 3.57 eV (4.2 across c and 1.6 along c). The plasmon is given for light polarised across c, where the crystal conducts best. With the transitions between bands, the lowest plasmon lies at 9.84 eV, where that polarisation's ε₁ rises through zero and ε₂, with the free electrons' part, is 1.2.", "For light polarised across c, the ε₂ of the transitions between bands is already over 1 at 0.3 eV, the lowest energy that is looked at, so no onset is given. A clear window, in which it stays under 1 just above the plasmon, is looked for only where the plasmon lies under 5 eV.", "At 633 nm, depending on the polarisation, it reflects 56% across c and 61% along c, a contrast of 5 points.", "The absorption of a small sphere of it in water has no strong, clear peak between 0.5 and 5 eV, but rises to 82 μm² per μm³ by 5 eV. The sphere's plasmon needs ε₁ near −3.5 and a small ε₂.", "From 0.3 eV, the lowest energy that is looked at, to 1.92 eV, ε₁ is negative for one polarisation and positive for another, and that is the widest of several such stretches. But to count as hyperbolic it has to be larger in size than ε₂ in both, and no such range is 0.05 eV wide. Within that stretch it comes nearest at 0.46 eV, where ε is −57 + 66i across c and 24 + 27i along c."]}, "run_times": {"this_property": ["r²SCAN single point with independent-particle optics (10 atoms, 256 k-points, 128-point k-mesh for the optics, 157 bands, k·p interpolation between the k-points): 2.8 min on 4 vCPUs (Intel Xeon)."]}}